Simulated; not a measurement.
{"formula": "V7S8", "space_group": "P3_121", "property": "magnetic ground state among collinear orders", "method": {"name": "r²SCAN", "program": "dft", "known_error": "On insulators without a U in our tests, it told rightly whether a magnet has a net moment or is an antiferromagnet in 124 of 135, missed measured ordered moments by 0.4 μB on average, and gave an order to 9 of 22 that really have none. Its competing phases and elements may have used any of our builds. Put on one zero, their energies agreed within 0.13 meV per atom in nine of ten, but about one magnetic run in fifty ended in another state."}, "notes": ["The moments are spins alone, and a site's is that within a sphere whose radius is about 0.4 of its atom's shortest bond.", "A label such as V1 counts that element's sites, in the structure's order."], "caution": "Some of these results are doubtful; see the notes after them.", "values": {"magnetic_order": "ferrimagnetic", "kind_of_order_is_decided_in_this_method": false, "net_moment_μB_per_formula_unit": 1.0, "magnetisation_T": 0.048, "site_moments_μB": {"V1": [2.1, 2.07, -1.83], "V2": [2.02, -1.83, -2.06], "V3": [-2.04, -2.12], "V4": {"from": -1.99, "to": 2.16}, "V5": {"from": -2.12, "to": 2.0}}, "list_of_orders": [{"order": "spins opposed in all of the V1–V3 pairs at 2.85 Å, none of the V4–V5 pairs at 2.89 Å, all of the V2–V4 pairs at 2.91 Å, all of the V1–V2 pairs at 3.38 Å, all of the V3–V5 pairs at 4.40 Å, none of the V4–V5 pairs at 4.44 Å and none of the V2–V3 pairs at 4.48 Å", "energy_meV_per_magnetic_atom": -17.6}, {"order": "spins opposed in all of the V1–V3 pairs at 2.85 Å, half of the V4–V5 pairs at 2.89 Å, half of the V2–V4 pairs at 2.91 Å, none of the V1–V2 pairs at 3.38 Å, none of the V3–V5 pairs at 4.40 Å, half of the V4–V5 pairs at 4.44 Å and all of the V2–V3 pairs at 4.48 Å", "energy_meV_per_magnetic_atom": -17.5}, {"order": "spins opposed in 2/3 of the V1–V3 pairs at 2.85 Å, 2/3 of the V4–V5 pairs at 2.89 Å, 1/3 of the V2–V4 pairs at 2.91 Å, none of the V1–V2 pairs at 3.38 Å, 1/3 of the V3–V5 pairs at 4.40 Å, 2/3 of the V4–V5 pairs at 4.44 Å and 2/3 of the V2–V3 pairs at 4.48 Å", "energy_meV_per_magnetic_atom": -12.6}, {"order": "the ground state's order (spins opposed in 2/3 of the V1–V3 pairs at 2.85 Å, 1/3 of the V4–V5 pairs at 2.89 Å, 5/6 of the V2–V4 pairs at 2.91 Å, all of the V1–V2 pairs at 3.38 Å, half of the V3–V5 pairs at 4.40 Å, 5/9 of the V4–V5 pairs at 4.44 Å and 1/3 of the V2–V3 pairs at 4.48 Å)", "energy_meV_per_magnetic_atom": -12.1}, {"order": "spins opposed in all of the V1–V3 pairs at 2.85 Å, none of the V4–V5 pairs at 2.89 Å, all of the V2–V4 pairs at 2.91 Å, none of the V1–V2 pairs at 3.38 Å, none of the V3–V5 pairs at 4.40 Å, none of the V4–V5 pairs at 4.44 Å and all of the V2–V3 pairs at 4.48 Å", "energy_meV_per_magnetic_atom": 0}]}, "structure": {"cell": {"a": 6.981, "c": 17.282}, "sites": [["V", "3a", 0.0212, 0, "1/3"], ["V", "3a", 0.4771, 0, "1/3"], ["V", "3b", 0.0065, 0, "5/6"], ["V", "6c", 0.0034, 0.5045, 0.836], ["V", "6c", 0.0052, 0.5137, 0.3283], ["S", "6c", 0.1665, 0.3343, 0.2518], ["S", "6c", 0.1686, 0.3359, 0.9198], ["S", "6c", 0.1659, 0.8323, 0.2452], ["S", "6c", 0.3324, 0.6627, 0.7487]], "relaxed_in": "r²SCAN", "starting_structure": "a calculated one from the Alexandria database"}, "ground_state": {"method": "r²SCAN", "program": "dft", "energy_above_hull_meV_per_atom": 9}, "notes_on_the_results": {"notes": ["By their coarse meshes of k-points, the list's energies can be several meV off.", "The magnetic order is undecided, since the lowest states are too close to rank with confidence. One of them has a net moment of 2.4 μB per formula unit, and the values are for another. Spins are opposed in 2/3 of the V1–V3 pairs at 2.89 Å and in 1/3 of the V4–V5 pairs at 2.92 Å.", "This is the lowest state found from 89 collinear starts. The list's distances and energies, per V, are from rougher runs with fewer k-points, on the structure relaxed from parallel spins. With the two compared states relaxed and with the full k-points, this state lies 33 meV per V below the state that parallel spins led to. The order that is lowest in the list ends 6.9 meV per V above this one. Some spins of a parallel start turned over by themselves, so there is no relaxed parallel state to compare with. The list leaves out further states, from −11.4 up.", "By our own fit to the orders' energies, the couplings compete. So a non-collinear order, which this search leaves out, may be lower on the undistorted crystal, although this order's distortion can make up for that.", "In its magnetic order, a distortion strains the crystal by up to 0.4% and shifts atoms by up to 0.09 Å, which is averaged out in the structure that is given. Before that averaging, 1/3 of V2 has 6 S at 2.41 to 2.56 Å, 1/3 has 6 S at 2.42 to 2.55 Å and 1/3 has 6 S at 2.40 to 2.57 Å; 1/3 of V1 has 6 S at 2.40 to 2.57 Å, 1/3 has 6 S at 2.43 to 2.56 Å and 1/3 has 6 S at 2.43 to 2.60 Å; 1/3 of V3 has 6 S at 2.46 to 2.55 Å, 1/3 has 6 S at 2.45 to 2.54 Å and 1/3 has 6 S at 2.44 to 2.51 Å.", "Calculated moments can open a gap as narrow as this crystal's in one that is really a metal, as r²SCAN's do in TaSe₂, though a real gap may also be wider."]}}